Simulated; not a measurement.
{"formula": "La3Sc5O12", "space_group": "Ia-3d", "property": "infrared spectrum", "method": {"name": "r²SCAN, from the harmonic vibrations at Γ and the Born charges", "program": "dft", "known_error": "In our tests of r²SCAN on 200 measured infrared and Raman lines of 41 crystals, half of the frequencies were within 1.6% and nine in ten within 7%, soft ones worst, but no intensity was compared with a measurement."}, "notes": ["By symmetry, the optical modes are 3A1g + 8Eg + 14T2g, seen in Raman spectra alone; 17T1u, seen in infrared spectra alone; and 5A1u + 5A2g + 5A2u + 10Eu + 14T1g + 16T2u, seen in neither.", "Only a few kinds of bond are examined in naming a mode's motion, so it may also stretch others.", "The lines are at their harmonic, transverse frequencies. Stability away from Γ wasn't calculated. Intensities are areas, averaged over directions and for a mole of the formula as it's written. A relative one has the largest as 100, and is null where symmetry forbids the line. Only the main shares of the kinetic energy are given.", "The remaining notes are on the crystal's structure and ground state.", "The gap in r²SCAN is typically 20 to 30% too narrow, by our tests."], "structure": {"cell": {"a": 13.16}, "sites": [["La", "24c", 0.125, 0, 0.25], ["Sc", "16a", 0, 0, 0], ["Sc", "24d", 0.375, 0, 0.25], ["O", "96h", 0.0269, 0.0541, 0.6503]], "relaxed_in": "r²SCAN", "starting_structure": "a calculated one from the Alexandria database"}, "values": {"infrared_active_lines": 17, "strongest_line_cm-1": 312, "its_intensity_km_per_mol": 7002, "total_intensity_km_per_mol": 19352, "highest_polar_longitudinal_frequency_cm-1": 701, "lines": [{"frequency_cm-1": 78, "symmetry": "T1u", "relative_intensity": 0, "raman_active": false, "kinetic_energy": "La 82%"}, {"frequency_cm-1": 86, "symmetry": "T2u", "relative_intensity": null, "raman_active": false, "kinetic_energy": "La 87%"}, {"frequency_cm-1": 95, "symmetry": "T1g", "relative_intensity": null, "raman_active": false, "kinetic_energy": "La 98%"}, {"frequency_cm-1": 99, "symmetry": "T2g", "relative_intensity": null, "raman_active": true, "kinetic_energy": "La 97%"}, {"frequency_cm-1": 101, "symmetry": "T1g", "relative_intensity": null, "raman_active": false, "kinetic_energy": "La 90%"}, {"frequency_cm-1": 102, "symmetry": "T1u", "relative_intensity": 5, "raman_active": false, "kinetic_energy": "Sc 49%, O 26%, La 25%"}, {"frequency_cm-1": 108, "symmetry": "Eg", "relative_intensity": null, "raman_active": true, "kinetic_energy": "La 72%, Sc 17%"}, {"frequency_cm-1": 112, "symmetry": "T1u", "relative_intensity": 1, "raman_active": false, "kinetic_energy": "La 73%, Sc 18%"}, {"frequency_cm-1": 117, "symmetry": "A2g", "relative_intensity": null, "raman_active": false, "kinetic_energy": "La 79%"}, {"frequency_cm-1": 117, "symmetry": "T2u", "relative_intensity": null, "raman_active": false, "kinetic_energy": "La 70%, Sc 23%"}, {"frequency_cm-1": 123, "symmetry": "A2u", "relative_intensity": null, "raman_active": false, "kinetic_energy": "La 57%, O 28%"}, {"frequency_cm-1": 136, "symmetry": "T2u", "relative_intensity": null, "raman_active": false, "kinetic_energy": "Sc 53%, O 26%, La 21%"}, {"frequency_cm-1": 139, "symmetry": "T1u", "relative_intensity": 1, "raman_active": false, "kinetic_energy": "Sc 49%, O 32%, La 19%"}, {"frequency_cm-1": 140, "symmetry": "T2g", "relative_intensity": null, "raman_active": true, "kinetic_energy": "La 65%, O 24%"}, {"frequency_cm-1": 149, "symmetry": "T1g", "relative_intensity": null, "raman_active": false, "kinetic_energy": "Sc 48%, O 29%, La 23%"}, {"frequency_cm-1": 153, "symmetry": "Eu", "relative_intensity": null, "raman_active": false, "kinetic_energy": "La 69%, Sc 21%"}, {"frequency_cm-1": 162, "symmetry": "T2g", "relative_intensity": null, "raman_active": true, "kinetic_energy": "Sc 41%, La 31%, O 27%"}, {"frequency_cm-1": 170, "symmetry": "T1g", "relative_intensity": null, "raman_active": false, "kinetic_energy": "O 53%, Sc 40%"}, {"frequency_cm-1": 171, "symmetry": "T2u", "relative_intensity": null, "raman_active": false, "kinetic_energy": "Sc 67%, O 27%"}, {"frequency_cm-1": 175, "symmetry": "T2g", "relative_intensity": null, "raman_active": true, "kinetic_energy": "O 50%, Sc 49%"}, {"frequency_cm-1": 181, "symmetry": "Eu", "relative_intensity": null, "raman_active": false, "kinetic_energy": "Sc 53%, O 28%, La 19%"}, {"frequency_cm-1": 186, "symmetry": "T1g", "relative_intensity": null, "raman_active": false, "kinetic_energy": "La 73%"}, {"frequency_cm-1": 195, "symmetry": "A2u", "relative_intensity": null, "raman_active": false, "kinetic_energy": "O 63%, La 35%"}, {"frequency_cm-1": 199, "symmetry": "T1u", "relative_intensity": 23, "raman_active": false, "kinetic_energy": "O 60%, La 21%, Sc 19%"}, {"frequency_cm-1": 211, "symmetry": "T2u", "relative_intensity": null, "raman_active": false, "kinetic_energy": "O 68%, Sc 29%"}, {"frequency_cm-1": 212, "symmetry": "T1u", "relative_intensity": 14, "raman_active": false, "kinetic_energy": "O 48%, Sc 44%"}, {"frequency_cm-1": 220, "symmetry": "T2g", "relative_intensity": null, "raman_active": true, "kinetic_energy": "O 80%, Sc 17%"}, {"frequency_cm-1": 223, "symmetry": "A2g", "relative_intensity": null, "raman_active": false, "kinetic_energy": "O 92%"}, {"frequency_cm-1": 233, "symmetry": "A1u", "relative_intensity": null, "raman_active": false, "kinetic_energy": "Sc 67%, O 33%"}, {"frequency_cm-1": 237, "symmetry": "T2u", "relative_intensity": null, "raman_active": false, "kinetic_energy": "Sc 53%, O 42%"}, {"frequency_cm-1": 245, "symmetry": "T1u", "relative_intensity": 0, "raman_active": false, "kinetic_energy": "O 61%, Sc 32%"}, {"frequency_cm-1": 245, "symmetry": "Eu", "relative_intensity": null, "raman_active": false, "kinetic_energy": "Sc 62%, O 29%"}, {"frequency_cm-1": 248, "symmetry": "T2u", "relative_intensity": null, "raman_active": false, "kinetic_energy": "O 56%, Sc 43%"}, {"frequency_cm-1": 250, "symmetry": "T1g", "relative_intensity": null, "raman_active": false, "kinetic_energy": "O 94%"}, {"frequency_cm-1": 253, "symmetry": "Eg", "relative_intensity": null, "raman_active": true, "kinetic_energy": "O 63%, La 22%, Sc 16%"}, {"frequency_cm-1": 257, "symmetry": "T1g", "relative_intensity": null, "raman_active": false, "kinetic_energy": "O 77%, Sc 21%"}, {"frequency_cm-1": 259, "symmetry": "A2u", "relative_intensity": null, "raman_active": false, "kinetic_energy": "O 95%"}, {"frequency_cm-1": 261, "symmetry": "T1u", "relative_intensity": 8, "raman_active": false, "kinetic_energy": "O 62%, Sc 38%"}, {"frequency_cm-1": 262, "symmetry": "T2u", "relative_intensity": null, "raman_active": false, "kinetic_energy": "O 78%, Sc 22%"}, {"frequency_cm-1": 263, "symmetry": "Eu", "relative_intensity": null, "raman_active": false, "kinetic_energy": "O 82%, Sc 17%"}, {"frequency_cm-1": 273, "symmetry": "T2g", "relative_intensity": null, "raman_active": true, "kinetic_energy": "O 51%, Sc 49%"}, {"frequency_cm-1": 274, "symmetry": "T1u", "relative_intensity": 0, "raman_active": false, "kinetic_energy": "O 74%, Sc 24%"}, {"frequency_cm-1": 274, "symmetry": "Eg", "relative_intensity": null, "raman_active": true, "kinetic_energy": "O 95%"}, {"frequency_cm-1": 279, "symmetry": "T1g", "relative_intensity": null, "raman_active": false, "kinetic_energy": "O 90%"}, {"frequency_cm-1": 285, "symmetry": "A1g", "relative_intensity": null, "raman_active": true, "kinetic_energy": "O 100%"}, {"frequency_cm-1": 288, "symmetry": "A1u", "relative_intensity": null, "raman_active": false, "kinetic_energy": "Sc 73%, O 27%"}, {"frequency_cm-1": 299, "symmetry": "T1u", "relative_intensity": 0, "raman_active": false, "kinetic_energy": "O 66%, Sc 33%", "motion": "stretches Sc–O"}, {"frequency_cm-1": 304, "symmetry": "Eg", "relative_intensity": null, "raman_active": true, "kinetic_energy": "O 98%"}, {"frequency_cm-1": 307, "symmetry": "A2g", "relative_intensity": null, "raman_active": false, "kinetic_energy": "Sc 45%, O 42%"}, {"frequency_cm-1": 308, "symmetry": "T2u", "relative_intensity": null, "raman_active": false, "kinetic_energy": "O 51%, Sc 49%", "motion": "stretches Sc–O"}, {"frequency_cm-1": 310, "symmetry": "T2g", "relative_intensity": null, "raman_active": true, "kinetic_energy": "O 81%, Sc 18%"}, {"frequency_cm-1": 312, "symmetry": "T1u", "relative_intensity": 100, "raman_active": false, "kinetic_energy": "Sc 65%, O 33%", "motion": "stretches Sc–O"}, {"frequency_cm-1": 313, "symmetry": "Eu", "relative_intensity": null, "raman_active": false, "kinetic_energy": "Sc 64%, O 36%", "motion": "stretches Sc–O"}, {"frequency_cm-1": 320, "symmetry": "A1u", "relative_intensity": null, "raman_active": false, "kinetic_energy": "O 88%"}, {"frequency_cm-1": 324, "symmetry": "Eu", "relative_intensity": null, "raman_active": false, "kinetic_energy": "O 86%"}, {"frequency_cm-1": 329, "symmetry": "T1g", "relative_intensity": null, "raman_active": false, "kinetic_energy": "O 90%"}, {"frequency_cm-1": 330, "symmetry": "A2u", "relative_intensity": null, "raman_active": false, "kinetic_energy": "Sc 82%", "motion": "stretches Sc–O"}, {"frequency_cm-1": 335, "symmetry": "T1u", "relative_intensity": 3, "raman_active": false, "kinetic_energy": "O 52%, Sc 43%", "motion": "stretches Sc–O"}, {"frequency_cm-1": 337, "symmetry": "T2g", "relative_intensity": null, "raman_active": true, "kinetic_energy": "O 83%, Sc 16%"}, {"frequency_cm-1": 340, "symmetry": "T2u", "relative_intensity": null, "raman_active": false, "kinetic_energy": "Sc 50%, O 48%", "motion": "stretches Sc–O"}, {"frequency_cm-1": 344, "symmetry": "T1g", "relative_intensity": null, "raman_active": false, "kinetic_energy": "O 97%"}, {"frequency_cm-1": 353, "symmetry": "T1u", "relative_intensity": 0, "raman_active": false, "kinetic_energy": "O 58%, Sc 39%"}, {"frequency_cm-1": 364, "symmetry": "T2g", "relative_intensity": null, "raman_active": true, "kinetic_energy": "O 92%"}, {"frequency_cm-1": 380, "symmetry": "T2u", "relative_intensity": null, "raman_active": false, "kinetic_energy": "O 96%"}, {"frequency_cm-1": 382, "symmetry": "Eu", "relative_intensity": null, "raman_active": false, "kinetic_energy": "O 93%"}, {"frequency_cm-1": 389, "symmetry": "Eg", "relative_intensity": null, "raman_active": true, "kinetic_energy": "O 70%, Sc 26%"}, {"frequency_cm-1": 402, "symmetry": "T1u", "relative_intensity": 0, "raman_active": false, "kinetic_energy": "O 79%, Sc 18%", "motion": "stretches Sc–O"}, {"frequency_cm-1": 403, "symmetry": "T2g", "relative_intensity": null, "raman_active": true, "kinetic_energy": "O 98%"}, {"frequency_cm-1": 407, "symmetry": "T1g", "relative_intensity": null, "raman_active": false, "kinetic_energy": "O 92%"}, {"frequency_cm-1": 408, "symmetry": "A2g", "relative_intensity": null, "raman_active": false, "kinetic_energy": "O 75%, Sc 25%"}, {"frequency_cm-1": 410, "symmetry": "T2u", "relative_intensity": null, "raman_active": false, "kinetic_energy": "O 80%, Sc 19%"}, {"frequency_cm-1": 438, "symmetry": "Eg", "relative_intensity": null, "raman_active": true, "kinetic_energy": "O 97%"}, {"frequency_cm-1": 439, "symmetry": "T2u", "relative_intensity": null, "raman_active": false, "kinetic_energy": "O 76%, Sc 22%", "motion": "stretches Sc–O"}, {"frequency_cm-1": 459, "symmetry": "A1u", "relative_intensity": null, "raman_active": false, "kinetic_energy": "O 87%", "motion": "stretches Sc–O"}, {"frequency_cm-1": 478, "symmetry": "A1g", "relative_intensity": null, "raman_active": true, "kinetic_energy": "O 100%"}, {"frequency_cm-1": 480, "symmetry": "Eu", "relative_intensity": null, "raman_active": false, "kinetic_energy": "O 85%"}, {"frequency_cm-1": 489, "symmetry": "T2g", "relative_intensity": null, "raman_active": true, "kinetic_energy": "O 89%"}, {"frequency_cm-1": 535, "symmetry": "T1u", "relative_intensity": 68, "raman_active": false, "kinetic_energy": "O 70%, Sc 29%", "motion": "stretches Sc–O"}, {"frequency_cm-1": 546, "symmetry": "T1u", "relative_intensity": 46, "raman_active": false, "kinetic_energy": "O 62%, Sc 38%", "motion": "stretches Sc–O"}, {"frequency_cm-1": 548, "symmetry": "T1g", "relative_intensity": null, "raman_active": false, "kinetic_energy": "O 75%, Sc 25%", "motion": "stretches Sc–O"}, {"frequency_cm-1": 550, "symmetry": "T2u", "relative_intensity": null, "raman_active": false, "kinetic_energy": "O 73%, Sc 26%", "motion": "stretches Sc–O"}, {"frequency_cm-1": 552, "symmetry": "Eu", "relative_intensity": null, "raman_active": false, "kinetic_energy": "O 57%, Sc 43%", "motion": "stretches Sc–O"}, {"frequency_cm-1": 554, "symmetry": "T2g", "relative_intensity": null, "raman_active": true, "kinetic_energy": "O 67%, Sc 33%", "motion": "stretches Sc–O"}, {"frequency_cm-1": 559, "symmetry": "T2g", "relative_intensity": null, "raman_active": true, "kinetic_energy": "O 75%, Sc 25%", "motion": "stretches Sc–O"}, {"frequency_cm-1": 578, "symmetry": "Eg", "relative_intensity": null, "raman_active": true, "kinetic_energy": "O 66%, Sc 34%", "motion": "stretches Sc–O"}, {"frequency_cm-1": 597, "symmetry": "T1u", "relative_intensity": 5, "raman_active": false, "kinetic_energy": "O 74%, Sc 26%", "motion": "stretches Sc–O"}, {"frequency_cm-1": 607, "symmetry": "T2u", "relative_intensity": null, "raman_active": false, "kinetic_energy": "O 73%, Sc 26%", "motion": "stretches Sc–O"}, {"frequency_cm-1": 640, "symmetry": "T1g", "relative_intensity": null, "raman_active": false, "kinetic_energy": "O 88%", "motion": "stretches Sc–O"}, {"frequency_cm-1": 646, "symmetry": "Eg", "relative_intensity": null, "raman_active": true, "kinetic_energy": "O 99%", "motion": "stretches Sc–O"}, {"frequency_cm-1": 657, "symmetry": "A2u", "relative_intensity": null, "raman_active": false, "kinetic_energy": "O 100%", "motion": "stretches Sc–O"}, {"frequency_cm-1": 664, "symmetry": "Eu", "relative_intensity": null, "raman_active": false, "kinetic_energy": "O 94%", "motion": "stretches Sc–O"}, {"frequency_cm-1": 668, "symmetry": "T2u", "relative_intensity": null, "raman_active": false, "kinetic_energy": "O 94%", "motion": "stretches Sc–O"}, {"frequency_cm-1": 679, "symmetry": "T1g", "relative_intensity": null, "raman_active": false, "kinetic_energy": "O 94%", "motion": "stretches Sc–O"}, {"frequency_cm-1": 685, "symmetry": "A1u", "relative_intensity": null, "raman_active": false, "kinetic_energy": "O 65%, Sc 35%", "motion": "stretches Sc–O"}, {"frequency_cm-1": 689, "symmetry": "A2g", "relative_intensity": null, "raman_active": false, "kinetic_energy": "O 80%, Sc 19%", "motion": "stretches Sc–O"}, {"frequency_cm-1": 698, "symmetry": "A1g", "relative_intensity": null, "raman_active": true, "kinetic_energy": "O 100%", "motion": "stretches Sc–O"}, {"frequency_cm-1": 715, "symmetry": "T2g", "relative_intensity": null, "raman_active": true, "kinetic_energy": "O 79%, Sc 20%", "motion": "stretches Sc–O"}]}, "ground_state": {"method": "r²SCAN", "program": "dft", "energy_above_hull_meV_per_atom": 81, "magnetic_order": "none"}, "notes_on_the_results": {"notes": ["The Born charges, as means over directions and each element's atoms, are 4.07 for La, 3.56 for Sc and −2.50 for O. A line's dipole needn't follow from the mean Born charges, since their principal values run from 2.96 to 4.31 for Sc and from −3.10 to −2.14 for O. A flat surface's strongest phonon polariton, at which the permittivity is −1, lies at 667 cm⁻¹, and most of its motion is that of lines of higher frequency than the one at 312 cm⁻¹."]}, "run_times": {"this_property": ["r²SCAN DFPT Γ-point phonons, permittivity and Born charges with their ground state (80 atoms, 2×2×2 k-mesh, further k-points of its own for the field's response): 3.5 min on 16 vCPUs (Intel Xeon)."]}}